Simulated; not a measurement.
{"formula": "Pd5B", "space_group": "Cm", "property": "relaxed structure and formation energy", "method": {"name": "r²SCAN", "program": "dft", "known_error": "On alloys and other crystals with few anions or none in our tests, it missed measured formation enthalpies by 0.05 eV per atom and volumes by 1.5% on average. Its competing phases and elements may have used any of our builds. Put on one zero, their energies agreed within 0.13 meV per atom in nine of ten, but about one magnetic run in fifty ended in another state."}, "notes": ["A learned potential took the relaxation's first steps, and DFT finished it. No distortion of lower symmetry was looked for, except any that an order of spins or orbitals brings, so the crystal may be unstable against one.", "The hull is built from a list of measured and predicted phases of these elements, in the same method. Most of those were relaxed by a learned potential and then loosely by DFT, which in a few left the potential's cell as it was.", "In our tests the cohesive energies of 22 transition metals missed by 0.4 eV per atom on average, and a compound carries its elements' errors in proportion.", "The states at the Fermi level are averaged over about 0.1 eV.", "A label such as Pd1 counts that element's sites, in the structure's order."], "structure": {"cell": {"a": 9.134, "b": 2.781, "c": 6.685, "beta": 104.46}, "sites": [["Pd", "2a", 0, 0, 0], ["Pd", "2a", 0.0834, 0, 0.4338], ["Pd", "2a", 0.3056, 0, 0.2043], ["Pd", "2a", 0.3909, 0, 0.6295], ["Pd", "2a", 0.6965, 0, 0.811], ["B", "2a", 0.6305, 0, 0.2151]], "relaxed_in": "r²SCAN", "before_relaxation": {"source": "a calculated one from the Alexandria database", "space_group": "Cm", "cell": {"a": 9.235, "b": 2.807, "c": 6.734, "beta": 104.5}, "sites": [["Pd", "2a", 0, 0, 0], ["Pd", "2a", 0.0838, 0, 0.4341], ["Pd", "2a", 0.306, 0, 0.204], ["Pd", "2a", 0.3908, 0, 0.6294], ["Pd", "2a", 0.6965, 0, 0.812], ["B", "2a", 0.6315, 0, 0.215]]}}, "values": {"formation_energy_eV_per_atom": -0.149, "energy_above_hull_meV_per_atom": 78, "cohesive_energy_eV_per_atom": 4.6, "band_gap_eV": 0.0, "states_at_fermi_level_per_eV_per_atom": 0.56, "unenhanced_sommerfeld_coefficient_mJ_per_K2_per_mol_of_atoms": 1.32, "density_g_per_cm3": 10.97, "volume_Å3_per_atom": 13.7, "magnetic_order": "none", "dimensions_of_bonding": 3, "is_polar": true, "nearest_neighbours_Å": {"Pd–B": 2.13, "Pd–Pd": 2.74}, "neighbours": {"Pd1": "2 B at 2.14 Å (81° apart) and 11 Pd at 2.74 to 2.86 Å", "Pd2": "2 B at 2.14 Å (81° apart) and 11 Pd at 2.78 to 2.96 Å", "Pd3": "2 B at 2.13 Å (81° apart) and 11 Pd at 2.75 to 2.96 Å", "Pd4": "11 Pd at 2.75 to 2.81 Å", "Pd5": "12 Pd at 2.74 to 2.92 Å and 1 B at 2.91 Å", "B": "8 Pd (6 at 2.13 to 2.14 and 2 at 2.91 to 2.95 Å) [BPd₆ trigonal prism]"}, "lowest_mixture_of_other_formulas": [{"formula": "Pd16B3", "space_group": "C2/c", "share_of_atoms": 0.792, "formation_energy_eV_per_atom": -0.217, "structure_is_from": "the Materials Project"}, {"formula": "Pd4B", "space_group": "C2/c", "share_of_atoms": 0.208, "formation_energy_eV_per_atom": -0.246, "structure_is_from": "Alexandria"}], "energy_above_that_mixture_meV_per_atom": 75}, "notes_on_the_results": {"notes": ["The formation energy is relative to fcc Pd (ferromagnetic in r²SCAN, unlike the real metal; the moments lower that metal by about 10 meV per Pd atom) and α-rhombohedral B.", "The crystal lies 78 meV per atom above another structure of this formula, one from the Materials Project in space group P2_1/c. That structure has a formation energy of −0.226 eV per atom and 13.8 Å³ per atom, and is listed with 24 atoms in its primitive cell. On its own mesh of k-points, that structure's gap is zero in r²SCAN.", "No lower state came from starting with parallel or opposed spins."]}, "run_times": {"relaxation_and_ground_state": ["The learned potential PET-MAD, first guess at the structure, which DFT may not use (6 atoms): 16 s on 4 vCPUs (AMD EPYC).", "r²SCAN single point, 9 runs (6 atoms): from 15 s (480 k-points, light settings) to 46 s (1,152 k-points) on 4 vCPUs (AMD EPYC), summing to 3.8 min.", "r²SCAN single point, 4 runs (12 atoms, 240 k-points, spin-polarised, light settings): 16 to 22 s each on 16 vCPUs (AMD EPYC), summing to 79 s.", "r²SCAN relaxation, 2 runs (6 atoms): 12 s (480 k-points, 6 steps) and 19 s (1,152 k-points, 4 steps) on 16 vCPUs (AMD EPYC).", "r²SCAN single point with band energies (6 atoms, 576 k-points, bands at 741 k-points): 20 s on 16 vCPUs (AMD EPYC).", "Together these used 51 vCPU-minutes."]}}